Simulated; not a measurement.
{"formula": "Y2IrSn", "space_group": "P2_1/m", "property": "Bader charges", "method": {"name": "r²SCAN, with Bader's analysis of the density", "program": "our DFT code", "known_error": "In our tests on over 100 crystals, our DFT code's and VASP's mean charges of an element differed by 0.01 e in the median, and by about 0.3 e at most, in perchlorates, where our DFT code's match a calculation with all the electrons."}, "notes": ["A Bader charge is not an oxidation state: in a salt it's usually smaller, and in an alloy it also counts how the atoms share the space.", "Our own script averages the atoms' charges, and gives any maximum of the density on a bond between two like atoms of a non-metal or metalloid to those atoms.", "Electrons between the atoms, as in an electride, count as an atom's unless the density has a maximum there.", "The values leave out spin–orbit coupling."], "structure": {"cell": {"a": 6.219, "b": 3.942, "c": 8.659, "beta": 109.74}, "sites": [["Y", "2e", 0.1715, 0.25, 0.3921], ["Y", "2e", 0.7492, 0.25, 0.9555], ["Ir", "2e", 0.1168, 0.25, 0.796], ["Sn", "2e", 0.6261, 0.25, 0.295]], "relaxed_in": "r²SCAN", "starting_structure": "a calculated one from the Alexandria database"}, "values": {"mean_charges_e": {"Y": 1.64, "Ir": -2.19, "Sn": -1.09}, "mean_basin_volumes_Å3": {"Y": 16.7, "Ir": 32.1, "Sn": 34.4}}, "ground_state": {"method": "r²SCAN", "program": "our DFT code", "energy_above_hull_meV_per_atom": 7, "magnetic_order": "none"}, "run_times": {"this_property": ["Our DFT code, r²SCAN single point with Bader charges (8 atoms, 432 k-points): 16 s on 16 vCPUs (AMD EPYC)."]}}